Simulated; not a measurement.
{"series": "Zr(CH2)(CH3)*, on the clean faces of conductors", "what_changes": "the face", "about": "These values are gathered from the members' own records, and the series may have further members that aren't given here. A pair of members is compared in the methods that have both. The methods disagree on it if two put it in opposite orders, each by more than any stated margin, and it's otherwise too close to tell if one is within that margin. Signs are counted likewise. A percentage is null where the mean size is within the margin. Agreement between methods doesn't show that they're right.", "quantities": [{"quantity": "the energy of Zr(solid) + 2 CH4(g) → Zr(CH2)(CH3)* + 1.5 H2(g), in eV", "methods_and_checks": ["Plane-wave PAW DFT. rev-vdW-DF2 made the structures and vibrations, from starts that learned potentials proposed, and r²SCAN+rVV10, optB88-vdW and RPBE are single points on those structures. optB88-vdW is close kin to rev-vdW-DF2, so their agreement shows little, and RPBE has no dispersion, so it binds large fragments too weakly. A star marks what is adsorbed. Each fragment is alone in its cell on a clean face, where a film that grows is crowded and rough. Energies are electronic, with no zero-point energy unless they say so. Against 9 binding energies of H, O and small molecules on Ru, Rh and Ir, derived from measurements, the mean absolute error was 0.33 eV (29% of the mean size) in rev-vdW-DF2, 0.49 (43%) in r²SCAN+rVV10, 0.33 (29%) in optB88-vdW and 0.29 (25%) in RPBE. In rev-vdW-DF2, all of them were too strong. RPBE's error is mostly that of NH₃ and two alkanes, which it binds too weakly or not at all. In rev-vdW-DF2, 7 differences between them of over 0.2 eV (0.61 on average) were 25% off, and 100% had the right sign. So rev-vdW-DF2 missed our pass mark (0.2 eV and 25%, with differences under 50% off and 85% right in sign). Trends between faces are barely tested. No measured case had a halogen, a precursor or a large ligand, or was on Mo or a compound. In all 26 whole reactions that were checked against tabulated enthalpies (of metal halides, carbonyls and RuO₄), all four methods put the way from the gaseous precursor to the film too far uphill, by a mean 1.6 to 1.9 eV a molecule (47% to 57% of the mean size). Their spread doesn't show this error, and how it's shared among the steps is unknown."], "members": [{"member": "D0₂₃-ZrAl₃(110)", "rev-vdW-DF2": 0.62, "r²SCAN+rVV10": 0.5, "optB88-vdW": 0.62, "RPBE": 1.22}, {"member": "ZrSi₂(021)", "rev-vdW-DF2": -0.1, "r²SCAN+rVV10": -0.29, "optB88-vdW": -0.07, "RPBE": 0.58}], "agreement": {"margin": 0.05, "all methods but RPBE": {"on_each_member's_sign": {"agree": 2, "disagree": 0}, "on_each_pair's_order": {"agree": 1, "disagree": 0}}, "all methods": {"on_each_member's_sign": {"agree": 1, "disagree": 1}, "on_each_pair's_order": {"agree": 1, "disagree": 0}}, "r²SCAN+rVV10 against rev-vdW-DF2": {"on_each_member's_sign": {"agree": 2, "disagree": 0}, "on_each_pair's_order": {"agree": 1, "disagree": 0}, "mean_difference": -0.155, "mean_absolute_difference_as_percent_of_the_mean_size": 43.1, "mean_absolute_difference_in_changes_between_members_as_percent_of_their_mean_size": 9.7}, "optB88-vdW against rev-vdW-DF2": {"on_each_member's_sign": {"agree": 2, "disagree": 0}, "on_each_pair's_order": {"agree": 1, "disagree": 0}, "mean_difference": 0.015, "mean_absolute_difference_as_percent_of_the_mean_size": 4.2, "mean_absolute_difference_in_changes_between_members_as_percent_of_their_mean_size": 4.2}, "RPBE against rev-vdW-DF2": {"on_each_member's_sign": {"agree": 1, "disagree": 1}, "on_each_pair's_order": {"agree": 1, "disagree": 0}, "mean_difference": 0.64, "mean_absolute_difference_as_percent_of_the_mean_size": 177.8, "mean_absolute_difference_in_changes_between_members_as_percent_of_their_mean_size": 11.1}}}]}